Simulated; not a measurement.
{"formula": "MnPd4Bi", "space_group": "C2/m", "property": "magnetic moments under pressure", "method": {"name": "r²SCAN, from cells of slightly less and more volume with the shape and atoms relaxed, at 0 K", "program": "dft", "known_error": "In our tests of r²SCAN on three strongly magnetic metals, the net moment's fall with pressure was within 12% of the measured one in two of them, but three times too small in YFe₂, and in 29 crystals whose d ln m/d ln V was 1 or more, another meta-GGA found no magnetic order in half, and typically differed by a factor of two in the rest."}, "notes": ["The values leave out spin–orbit coupling.", "The remaining notes are on the crystal's structure and ground state.", "A non-collinear magnetic order, of which none was calculated, may be lower.", "r²SCAN can give a metal moments that are too large, or that the real one lacks, and can choose the wrong order."], "caution": "The crystal's structure or ground state is in some doubt; see the notes after the results.", "values": {"log_moment_slope_with_log_volume": 0.29, "hydrostatic_bulk_modulus_GPa": 135}, "structure": {"cell": {"a": 4.843, "b": 8.755, "c": 4.831, "beta": 103.91}, "sites": [["Mn", "2a", 0, 0, 0], ["Pd", "4g", 0, 0.3324, 0], ["Pd", "4h", 0, 0.1619, 0.5], ["Bi", "2d", 0, 0.5, 0.5]], "relaxed_in": "r²SCAN", "starting_structure": "a calculated one from the Alexandria database"}, "ground_state": {"method": "r²SCAN", "program": "dft", "energy_above_hull_meV_per_atom": 71, "magnetic_order": "antiferromagnetic"}, "notes_on_the_results": {"notes": ["With 2% less and more volume (steps of 0.02 in ln V), and the shape and atoms relaxed, in the same magnetic order, the pressure changes by +2.84 and −2.55 GPa, which is a bulk modulus of 135 GPa. Each 1% of volume changes a by 0.27%, b by 0.34% and c by 0.27%, and the angles too.", "The integral of the spin density's size, which is 0.80 μB per atom, changes by −0.60% when squeezed and by +0.56% when stretched, so d ln m/d ln V is 0.29.", "The remaining notes are on the crystal's structure and ground state.", "In its magnetic order, a distortion strains the crystal by up to 0.4%, which is averaged out in the structure that is given."]}, "run_times": {"this_property": ["r²SCAN relaxation in a fixed cell, 11 runs (12 atoms, 486 k-points, spin-polarised): from 38 s to 3.0 min (both of those: 3 steps) on 16 vCPUs, summing to 18 min."]}}